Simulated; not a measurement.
{"formula": "Mg4GeSi", "space_group": "P4/mmm", "property": "orbital make-up of the electronic states", "method": {"name": "r²SCAN, with Löwdin's projections of the states", "program": "our DFT code", "known_error": "In our tests on 61 crystals, our DFT code and VASP agreed within 0.05 eV on a centre and 1 point on a share nine times in ten, but another choice of orbitals often changes a share by 10 to 60% of itself, and typically moves a centre by 0.1 eV, or by 0.3 for an early metal's d and 0.7 for a metal's p."}, "notes": ["Our DFT code projects the states on free atoms' orbitals, made orthogonal by Löwdin's method, and our own script averages over energy, so counts and shares are approximate.", "A shell's centre is the mean energy of the middle 80% of its filled states, over all its element's atoms, and its marks are the means around their 10% and 90% points. Its count includes its share of the bonds, so a formally empty shell has one too.", "Energies are from the valence-band top, and states are counted down to −17 eV. A shell may have gaps between its marks, so its centre is a mean and needn't be a level. Weight in a distant band can pull a mark far out, and the centre too.", "The shares of the highest filled and the lowest empty state are means over any states that are degenerate with them. Those within 0.3 eV can differ, since a flatter band nearby can outweigh that state."], "caution": "Some of these results are doubtful; see the notes after them.", "structure": {"cell": {"a": 4.491, "c": 6.352}, "sites": [["Mg", "4i", 0, 0.5, 0.2507], ["Ge", "1a", 0, 0, 0], ["Si", "1d", 0.5, 0.5, 0.5]], "relaxed_in": "r²SCAN", "starting_structure": "a calculated one from the Open Quantum Materials Database"}, "values": {"filled_shells": {"Ge 4s": {"electrons_per_atom": 1.7, "centre_eV": -8.59, "lower_mark_eV": -9.4, "upper_mark_eV": -5.1}, "Ge 4p": {"electrons_per_atom": 4.7, "centre_eV": -2.27, "lower_mark_eV": -4.2, "upper_mark_eV": -0.7}, "Si 3p": {"electrons_per_atom": 4.6, "centre_eV": -2.29, "lower_mark_eV": -4.2, "upper_mark_eV": -0.8}}, "shares_within_0.3_eV_of_the_valence_band_top_percent": {"Ge 4p": 48, "Si 3p": 46, "the rest": 5}, "shares_within_0.3_eV_of_the_conduction_band_bottom_percent": {"Ge 4s": 1, "Si 3p": 1, "the rest": 98}, "shares_of_the_highest_filled_state_percent": {"Ge 4p": 49, "Si 3p": 48, "the rest": 3}, "shares_of_the_lowest_empty_state_percent": {"Ge 4s": 1, "the rest": 99}}, "ground_state": {"method": "r²SCAN", "program": "our DFT code", "energy_above_hull_meV_per_atom": 0, "magnetic_order": "none"}, "notes_on_the_results": {"notes": ["The rest of the states lies in shells that aren't named, such as most elements' outer s, or in no orbital, as between the atoms. At the conduction-band bottom it is so large that the named shells are a poor description. Most metals' empty p shells aren't projected on, so their neighbours' counts and shares take in part of that weight.", "The remaining notes are on the crystal's structure and ground state.", "In r²SCAN, a gap as narrow as this crystal's is often half the real one, or less."]}, "run_times": {"this_property": ["Our DFT code, r²SCAN single point with density of states (6 atoms, 245 k-points, 1,521-point k-mesh for the density of states): 15 s on 4 vCPUs (AMD EPYC)."]}}